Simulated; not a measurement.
{"formula": "Cs2AuTaS4", "space_group": "Fddd", "property": "electric field gradients and quadrupole couplings", "method": {"name": "r²SCAN+rVV10", "program": "dft", "known_error": "These runs use's own PAW data, which differ from the ground state's."}, "notes": ["The gradients are for atoms at rest. Vzz is the tensor's principal value of largest size. A coupling is the size of eQVzz/h, for the isotope's tabulated quadrupole moment Q (Stone, IAEA, INDC(NDS)-0833, 2021).", "Spin–orbit coupling is left out, which can move the gradients at and beside Au and Ta. In our tests it moved some heavy elements' by next to nothing, and Bi's in Bi₂Se₃ by over half.", "The remaining notes are on the crystal's structure and ground state.", "The gap in r²SCAN+rVV10 is typically 20 to 30% too narrow, by our tests."], "values": {"sites": {"Cs": {"Vzz_1e21_V_per_m2": 1.43, "asymmetry": 0.39, "isotope": "133Cs", "quadrupole_coupling_size_MHz": 0.119, "highest_NQR_line_MHz": 0.025}, "Au": {"Vzz_1e21_V_per_m2": -13.9, "asymmetry": 0.11, "Vzz_axis": "along a", "isotope": "197Au", "quadrupole_coupling_size_MHz": 183, "highest_NQR_line_MHz": 91.8}, "Ta": {"Vzz_1e21_V_per_m2": 3.08, "asymmetry": 0.08, "isotope": "181Ta", "quadrupole_coupling_size_MHz": 236, "highest_NQR_line_MHz": 50.6}, "S": {"Vzz_1e21_V_per_m2": 7.7, "asymmetry": 0.32, "isotope": "33S", "quadrupole_coupling_size_MHz": 12.9, "highest_NQR_line_MHz": 6.57}}}, "structure": {"origin_choice": 2, "cell": {"a": 5.834, "b": 14.07, "c": 24.403}, "sites": [["Cs", "16g", 0.125, 0.125, 0.4448], ["Au", "8a", 0.125, 0.125, 0.125], ["Ta", "8b", 0.125, 0.125, 0.625], ["S", "32h", 0.0942, 0.2785, 0.9299]], "relaxed_in": "r²SCAN+rVV10", "starting_structure": "a calculated one, made by putting other elements into a structure from the Materials Project or the Crystallography Open Database and relaxing it with the learned potential PET-OMat"}, "ground_state": {"method": "r²SCAN+rVV10", "program": "dft", "energy_above_hull_meV_per_atom": 19, "magnetic_order": "none"}, "notes_on_the_results": {"notes": ["By Löwdin's projections in the DFT code, Au's d orbitals hold 9.66 electrons, and dxy + dx²−y² − (dxz + dyz)/2 − dz² is +0.06, with z along the axis of Vzz. These counts move charge from anions to cations, so they compare only between sites with like neighbours, and to about 0.03 electron. A positive imbalance makes Vzz more positive, but uneven p orbitals, which aren't counted, often outweigh it.", "The gradient at Au is less sure than the known error says. Those of linear gold(I) were 11 to 38% too small, and those of square-planar gold(III) up to 1.9 mm/s off, most of all where the measured one is near zero."]}, "run_times": {"this_property": ["r²SCAN+rVV10 single point with electric field gradients (16 atoms, 80 k-points): 28 s on 4 vCPUs (Intel Xeon).", "r²SCAN+rVV10 single point (16 atoms, 80 k-points): 23 s on 16 vCPUs (Intel Xeon).", "Together these used 8.0 vCPU-minutes."]}}